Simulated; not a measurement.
{"formula": "HgInAsSe", "space_group": "R3m", "property": "point defect", "of": {"defect": "C on As's site"}, "method": {"name": "HSE06 supercell at one k-point, with the atoms held where r²SCAN+rVV10 left them after a search in PBEsol, and corrected for its size", "program": "VASP 6.6.1, with our DFT code for the band gap and the permittivities, and pydefect 0.10.1 for the correction", "known_error": "Only two deep acceptors' levels were checked, which were 0.06 and 0.13 eV deeper than measured; those tests had no host whose gap r²SCAN closes."}, "notes": ["Charges from +1 to −1 were calculated, in a supercell of 48 atoms whose images lie 11.4 Å apart. There, at one mean-value k-point, away from Γ, VASP relaxed ten defect structures with PBEsol, and then, with r²SCAN+rVV10, the best at each charge that the defect held. A relaxation stops, often at its first step in the second functional, once it is predicted to gain under 4 meV more in the first or 8 meV in the second, and that gain is counted. One that runs out of steps may have up to 50 meV left. The size correction (after Kumagai and Oba) uses a static permittivity of 16.0 to 18.5 by axis, from our DFT code's perturbation theory with r²SCAN. That functional gives this crystal next to no gap, so the permittivity is a rough one, from a coarse k-mesh that avoids the points of high symmetry.", "A shallow level's depth isn't the hybrid's own, since the model takes its mass and permittivity from the study in r²SCAN."], "caution": "Some of these results are doubtful; see the notes after them.", "structure": {"cell": {"a": 4.311, "c": 21.274}, "sites": [["Hg", "3a", 0, 0, 0], ["In", "3a", 0, 0, 0.4926], ["As", "3a", 0, 0, 0.1207], ["Se", "3a", 0, 0, 0.6159]], "relaxed_in": "r²SCAN+rVV10", "starting_structure": "a calculated one, made by putting other elements into a structure from the Materials Project or the Crystallography Open Database and relaxing it with the learned potential PET-OMat"}, "values": {"host_band_gap_eV": 0.2, "stable_charges": [0, -1], "transition_levels": [{"charges": "0/-1", "above_valence_band_eV": 0.02, "below_conduction_band_eV": 0.18, "kind": "shallow acceptor"}]}, "ground_state": {"method": "r²SCAN+rVV10", "program": "our DFT code", "energy_above_hull_meV_per_atom": 24, "magnetic_order": "none"}, "notes_on_the_results": {"notes": ["VASP then ran HSE06 on two of the defect's structures and on the perfect cell, with the atoms held. Those are the states that were stable in r²SCAN or might become so, and the hybrid hasn't tested any other charge. The valence-band top is the perfect cell's highest level, moved by r²SCAN's step from its k-point to the true top, and the gap of 0.2 eV is HSE06's by our DFT code. Spin–orbit coupling is left out, and may narrow that gap by up to a few tenths of an eV.", "As the Fermi level rises through the gap, the defect's charge goes from 0 to −1. (0/−1) is shallow: no deeper state of its hole was found, and a hydrogen-like model with a calculated band mass of 0.55 free-electron masses binds it by roughly 0.024 eV. No positive state was found to be stable in the gap.", "Counting from the valence-band top, the study from r²SCAN+rVV10's energies, in the same gap, has (0/−1) shallow, about 0.024 eV from the valence-band top by a hydrogen-like model.", "At a charge of −1, it has 1 Hg at 2.17 Å and 3 In at 2.22 Å, where As had 1 Hg at 2.57 Å and 3 In at 2.62 Å.", "In HSE06 some of the charge is in a band at a charge of 0, so that state is left out.", "These further numbers aren't settled. A state at a charge of 0 isn't counted, since some of the charge is in a band. If it is counted, then by HSE06's own states, at 0 and −1, (0/−1) lies 0.03 eV above the valence-band top. The energy of so spread a hole depends on the cell. At its one k-point, the perfect crystal's highest filled level lies 0.18 eV below the valence-band top, and the hole gains up to 0.10 eV by exchange with itself.", "With so narrow a gap in r²SCAN the bands are far from parabolic, so the band mass is rough, and so is a shallow level's depth. Only the nearest neighbours are listed, so longer bonds may be left out.", "In r²SCAN+rVV10 the crystal's bands meet or nearly do, so its step to the valence-band top is rough.", "The remaining notes are on the crystal's structure and ground state.", "The ground state's bands, in r²SCAN+rVV10, touch or overlap only slightly, and that functional can close a real gap."]}, "run_times": {"this_property": ["Our DFT code, r²SCAN single point, 2 runs (4 atoms): 4 s (108 k-points) and 31 s (2,048 k-points) on 4 vCPUs (AMD EPYC).", "Our DFT code, r²SCAN single point with band energies, 2 runs (4 atoms, 500 k-points): 13 s (bands at 3 k-points) and 22 s (bands at 213 k-points) on 4 vCPUs (AMD EPYC).", "Our DFT code, r²SCAN single point with band energies (4 atoms, 500 k-points, bands at 663 k-points): 14 s on 16 vCPUs (AMD EPYC).", "Our DFT code, HSE06 single point (4 atoms, 196 k-points): 37 s on 16 vCPUs (AMD EPYC).", "Our DFT code, HSE06 single point with band energies, 2 runs (4 atoms, 196 k-points, bands at 3 k-points): 47 to 57 s each on 16 vCPUs (AMD EPYC).", "Our DFT code, r²SCAN single point with band energies (4 atoms, 196 k-points, bands at 4 k-points): 4 s on 4 vCPUs (AMD EPYC).", "Our DFT code, r²SCAN DFPT permittivity and Born charges with their ground state (4 atoms, 64 k-points): 82 s on 4 vCPUs (AMD EPYC).", "Our DFT code, r²SCAN DFPT Γ-point phonons with their ground state (4 atoms, 64 k-points): 3.2 min on 4 vCPUs (AMD EPYC).", "pydefect, finite-size charge corrections, 10 runs: 2 to 3 s each on 4 vCPUs (AMD EPYC), summing to 21 s.", "Its runs, timed or not, include those on the perfect crystal, and the semilocal search for the defect's structures."]}}